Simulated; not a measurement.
{"formula": "CaCuPdF6", "space_group": "P4_2nm", "property": "band gap and magnetic moments under pressure", "method": {"name": "r²SCAN, from cells of slightly less and more volume with the shape and atoms relaxed, at 0 K", "program": "dft", "known_error": "In our tests of r²SCAN on nine mostly stiff crystals without moments, the gap's dE/d ln V was on average 1.0 eV from the measured one and its dE/dP 7 meV per GPa, though a soft crystal's error per GPa can be many times that, and those tests say nothing of a magnet's slopes."}, "notes": ["The remaining notes are on the crystal's structure and ground state.", "r²SCAN can choose the wrong magnetic order, or give one to a crystal that really has none."], "caution": "Some of these results are doubtful; see the notes after them.", "structure": {"cell": {"a": 4.909, "c": 10.131}, "sites": [["Ca", "2a", 0, 0, 0], ["Cu", "2a", 0, 0, 0.3339], ["Pd", "2a", 0, 0, 0.6705], ["F", "4c", 0.1837, 0.1837, 0.4971], ["F", "4c", 0.1936, 0.1936, 0.1778], ["F", "4c", 0.2228, 0.2228, 0.8312]], "relaxed_in": "r²SCAN", "starting_structure": "a calculated one from the Alexandria database"}, "values": {"gap_slope_with_pressure_meV_per_GPa": -5.0, "gap_slope_with_log_volume_eV": 0.48, "least_direct_gap_slope_with_log_volume_eV": 0.19, "log_moment_slope_with_log_volume": 0.1, "hydrostatic_bulk_modulus_GPa": 96.3}, "ground_state": {"method": "r²SCAN", "program": "dft", "energy_above_hull_meV_per_atom": 73, "band_gap_eV": 0.83, "magnetic_order": "antiferromagnetic"}, "notes_on_the_results": {"notes": ["With 2% less and more volume (steps of 0.02 in ln V), and the shape and atoms relaxed, in the same magnetic order, the pressure changes by +2.01 and −1.84 GPa, which is a bulk modulus of 96.3 GPa. Each 1% of volume changes a by 0.39% and c by 0.21%.", "The r²SCAN gap changes by −10 meV when squeezed and by +9 meV when stretched, so dE/d ln V is 0.48 eV and dE/dP is −5.0 meV per GPa.", "The least direct gap changes by −4 meV when squeezed and by +4 meV when stretched, so its dE/d ln V is 0.19 eV and its dE/dP is −2.0 meV per GPa.", "The integral of the spin density's size, which is 0.31 μB per atom, changes by −0.21% when squeezed and by +0.20% when stretched, so d ln m/d ln V is 0.10.", "Its elastic constants didn't settle whether the structure is mechanically stable, and these results are for it with its symmetry kept.", "A slope of under 1 eV in the volume is within the method's error, so even its sign is unsure.", "The remaining notes are on the crystal's structure and ground state.", "Without a U, the gap in r²SCAN of a compound with moments on an open d shell can be several times too narrow."]}, "run_times": {"this_property": ["r²SCAN relaxation in a fixed cell, 5 runs (18 atoms, 192 k-points, spin-polarised): from 28 s (1 step) to 63 s (4 steps) on 16 vCPUs (AMD EPYC), summing to 3.1 min.", "r²SCAN single point with band energies, 3 runs (18 atoms, 192 k-points, bands at 31 k-points, spin-polarised): 23 to 34 s each on 16 vCPUs (AMD EPYC), summing to 81 s.", "Together these used 71 vCPU-minutes."]}}